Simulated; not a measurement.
{"formula": "Sr2Fe3Sb(PO4)6", "space_group": "R3", "property": "magnetic ground state among collinear orders", "method": {"name": "r²SCAN+U (U = 2.5 eV on Fe)", "program": "dft", "known_error": "On oxides and halides with a U in our tests, it told rightly whether a magnet has a net moment or is an antiferromagnet in 158 of 184, missed measured ordered moments by 0.3 μB on average, and gave an order to 10 of 11 that really have none. Its competing phases and elements may have used one too. Put on one zero, their energies agreed within 0.13 meV per atom in nine of ten, but about one magnetic run in fifty ended in another state."}, "notes": ["The moments are spins alone, and a site's is that within a sphere whose radius is about 0.4 of its atom's shortest bond.", "A label such as Fe1 counts that element's sites, in the structure's order.", "The values with spin–orbit coupling rest on a further run, with no atom moved and the spins started along c. All the others leave it out.", "In our tests on oxides, the gap in r²SCAN with a U missed measured ones by 0.5 eV on average, and was about as often too wide as too narrow."], "caution": "Some of these results are doubtful; see the notes after them.", "values": {"magnetic_order": "ferrimagnetic", "kind_of_order_is_decided_in_this_method": true, "net_moment_μB_per_formula_unit": 5.0, "magnetisation_T": 0.13, "site_moments_μB": {"Fe1": -4.06, "Fe2": 4.07, "Fe3": 4.05, "O2": 0.06, "O3": -0.07, "O4": 0.07, "O5": 0.07, "O7": 0.05, "O8": -0.05}, "with_spin_orbit": {"sizes_of_spin_moments_μB": {"Fe": 4.06}, "net_spin_moment_μB_per_formula_unit": 5.0}, "without_it_on_the_same_k_points": {"sizes_of_spin_moments_μB": {"Fe": 4.06}, "net_spin_moment_μB_per_formula_unit": 5.0}, "list_of_orders": [{"order": "the ground state's order (spins opposed in all of the Fe1–Fe2 pairs at 4.55 Å and none of the Fe2–Fe3 pairs at 4.89 Å)", "energy_meV_per_magnetic_atom": -10.9}, {"order": "spins opposed in none of the Fe1–Fe2 pairs at 4.55 Å and all of the Fe2–Fe3 pairs at 4.89 Å", "energy_meV_per_magnetic_atom": -10.2}, {"order": "spins opposed in all of the Fe1–Fe2 pairs at 4.55 Å and 1/3 of the Fe2–Fe3 pairs at 4.89 Å", "energy_meV_per_magnetic_atom": -7.9}, {"order": "parallel spins", "energy_meV_per_magnetic_atom": 0}]}, "structure": {"cell": {"a": 8.332, "c": 22.882}, "sites": [["Sr", "3a", 0, 0, -0.0002], ["Sr", "3a", 0, 0, 0.4957], ["Fe", "3a", 0, 0, 0.1475], ["Fe", "3a", 0, 0, 0.3465], ["Fe", "3a", 0, 0, 0.6426], ["Sb", "3a", 0, 0, 0.8432], ["P", "9b", -0.0001, 0.7082, 0.744], ["P", "9b", 0.0018, 0.2909, 0.2446], ["O", "9b", 0.0731, 0.2064, 0.8993], ["O", "9b", -0.0242, 0.807, 0.4071], ["O", "9b", 0.069, 0.2258, 0.1929], ["O", "9b", 0.0071, 0.8068, 0.688], ["O", "9b", 0.1466, 0.4534, 0.9681], ["O", "9b", 0.1817, 0.7402, 0.4641], ["O", "9b", 0.1317, 0.4991, 0.2511], ["O", "9b", 0.1944, 0.7406, 0.756]], "relaxed_in": "r²SCAN+U (U = 2.5 eV on Fe)", "starting_structure": "a calculated one from the Materials Project"}, "ground_state": {"method": "r²SCAN+U", "program": "dft", "energy_above_hull_meV_per_atom": 0}, "notes_on_the_results": {"notes": ["By their coarse meshes of k-points, the list's energies can be several meV off.", "Spins are opposed in all of the Fe1–Fe2 pairs at 4.55 Å and in none of the Fe2–Fe3 pairs at 4.89 Å.", "This is the lowest state found from 17 collinear starts. The list's distances and energies, per Fe, are from rougher runs with fewer k-points, on the structure relaxed from parallel spins. With the full k-points, and relaxed only where that promised a gain, this state lies 10.9 meV per Fe below parallel spins. Relaxing this order promised next to no gain, so its structure is the one to which the parallel start relaxed. The list leaves out further states, from −7.5 up."]}}